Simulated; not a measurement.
{"formula": "BaSn3S4", "space_group": "Pm", "property": "large polarons", "method": {"name": "r²SCAN+rVV10, by Fröhlich's model and Feynman's solution of it, from the band masses, the Born charges and the vibrations at Γ, with the response to a field in r²SCAN", "program": "dft", "known_error": "In our tests on six simple semiconductors and halides, the electrons' coupling lay within 20% of the value that follows from measurements in five (listed by Devreese, arXiv:cond-mat/0004497) and was half of it in CuCl (whose measured phonon we took from memory), and holes, edges of d or f bands and compounds of Pb, Bi or Po weren't tested."}, "notes": ["Spin–orbit coupling is left out. Where an edge is made of the levels of Sn, other than s levels, it can change that carrier's mass severalfold, and the other values change with the mass.", "Masses are in electron masses, at the polar phonons' energy from each band edge, and α is the Fröhlich coupling. The model leaves out short-range forces, which can trap a carrier whatever its α.", "Here k is in the reciprocal vectors of the cell that is given."], "caution": "Some of these results are doubtful; see the notes after them.", "structure": {"cell": {"a": 4.485, "b": 4.088, "c": 11.506, "beta": 91.36}, "sites": [["Ba", "1a", 0, 0, 0], ["Sn", "1a", 0.2114, 0, 0.5109], ["Sn", "1b", 0.5421, 0.5, 0.7192], ["Sn", "1b", 0.7378, 0.5, 0.2432], ["S", "1a", 0.3734, 0, 0.2508], ["S", "1a", 0.92, 0, 0.7242], ["S", "1b", 0.4952, 0.5, 0.9392], ["S", "1b", 0.8496, 0.5, 0.4585]], "relaxed_in": "r²SCAN+rVV10", "starting_structure": "a calculated one from the Materials Project"}, "values": {"electron_frohlich_coupling": 0.935, "electron_polaron_binding_meV": 25, "electron_polaron_mass_m_e": 0.4, "hole_frohlich_coupling": 1.03, "hole_polaron_binding_meV": 28, "hole_polaron_mass_m_e": 0.53, "mean_longitudinal_polar_phonon_meV": 27}, "ground_state": {"method": "r²SCAN+rVV10", "program": "dft", "energy_above_hull_meV_per_atom": 43, "magnetic_order": "none"}, "notes_on_the_results": {"notes": ["ε∞ is 9.74 and ε₀ is 24.3, and 1/ε∞ − 1/ε₀, as a mean over directions, is 0.0610. The longitudinal polar modes that screen most lie between 10 and 37 meV. One mean stands for them only roughly.", "Electrons, at a point near k = (0.47, 0, −0.26): the conductivity mass is 0.33, and α uses ⟨√m⟩² = 0.40. Summed over the polar modes, α is 0.94, and with a mean phonon of 26 meV the length √(ħ/2mω) is 19.1 Å. The polaron is bound by 24.9 meV, and its mass is 0.40. With the band's anisotropy, the coupling is taken to add to the polaron's mass as α = 1.10 would in a round band. By direction and band, the masses run from about 0.19 to 1.8 or more, so one mass stands for them only roughly. Another valley at a point near k = (0, 0.37, 0), 0.12 eV further from the gap, is left out.", "Holes, at the zone-boundary point k = (0.5, 0, 0): the conductivity mass is 0.41, and α uses ⟨√m⟩² = 0.51. Summed over the polar modes, α is 1.03, and with a mean phonon of 27 meV the length √(ħ/2mω) is 16.8 Å. The polaron is bound by 27.7 meV, and its mass is 0.53. With the band's anisotropy, the coupling is taken to add to the polaron's mass as α = 1.40 would in a round band. By direction and band, the masses run from about 0.22 to 3.7 or more, so one mass stands for them only roughly.", "With so narrow a calculated gap, ε∞ and a light band's mass can be far off, and the polarons' values with them.", "The remaining notes are on the crystal's structure and ground state.", "At its size, the gap in r²SCAN+rVV10 is typically 20 to 40% too narrow, by our tests, and can be under half the real one."]}, "run_times": {"this_property": ["r²SCAN+rVV10 finite-difference Γ-point phonons with their ground state (8 atoms, 100 k-points): 3.2 min on 16 vCPUs (Intel Xeon).", "r²SCAN DFPT permittivity and Born charges with their ground state (8 atoms, 100 k-points, 440-point k-mesh for the density and further k-points of its own for the field's response): 5.1 min on 4 vCPUs (Intel Xeon Platinum 8488C).", "r²SCAN+rVV10 single point with band energies, 6 runs (8 atoms, 50 k-points): from 9 s (bands at 1 k-point) to 22 s (bands at 197 k-points) on 4 vCPUs, summing to 83 s.", "Together these used 77 vCPU-minutes."]}}